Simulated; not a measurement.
{"formula": "Ga0.733Au0.267Sb", "space_group": "F-43m", "property": "random alloy", "of": {"alloy": "Ga1-xAuxSb", "x": 0.267}, "method": {"name": "r²SCAN+rVV10 on a special quasirandom cell of 60 atoms, at 0 K and without the entropy of mixing", "program": "The DFT code, and icet 4.0 for the arrangement", "known_error": "We have no test on such alloys, and in our tests on six alloys of two metals, the mixing energy missed the measured or fitted one by 17 meV per atom on average, and by 48 in Cu–Au."}, "notes": ["Neither end member was found to have moments, and the cell was calculated without spin.", "The distances are means over each shared site's 4 nearest atoms.", "The formation energy is relative to fcc Au, α-Ga and rhombohedral Sb.", "Our list of phases has no other structure of this formula, so none was compared."], "caution": "Some of these results are doubtful; see the notes after them.", "structure": {"cell": {"a": 6.105}, "sites": [[{"Ga": 0.733, "Au": 0.267}, "4a", 0, 0, 0], ["Sb", "4c", 0.25, 0.25, 0.25]], "relaxed_in": "r²SCAN+rVV10", "starting_structure": "one between the relaxed GaSb and AuSb, both begun in the structure of GaSb, which is a calculated one from the Materials Project"}, "values": {"mixing_energy_meV_per_atom": 26.5, "interaction_parameter_eV_per_shared_site": 0.271, "formation_energy_eV_per_atom": -0.067, "density_g_per_cm3": 6.59, "volume_Å3_per_atom": 28.42, "volume_above_vegards_law_percent": -0.1, "mean_nearest_neighbour_distances_Å": {"Ga–Sb": 2.64, "Au–Sb": 2.66}}, "ground_state": {"method": "r²SCAN+rVV10", "program": "dft", "energy_above_hull_meV_per_atom": 99}, "notes_on_the_results": {"notes": ["The cell has no gap in r²SCAN+rVV10, so HSE06 wasn't run.", "Among measured and predicted phases the hull is of GaSb (F-43m), AuSb2 (Pa-3) and AuGa (Pnma), and lies 72 meV per atom below the end members in this structure, from which the mixing energy is taken.", "The mixing energy takes the end members on their usual meshes, and would be 27.1 meV per atom with them on the cell's own k-points. In our tests on small cells of metals, the k-points left errors of up to 4 meV per atom in the mixing energy.", "The structure is the supercell's average, in GaSb's symmetry, and the atoms lie up to 0.22 Å from its sites. A learned potential took the relaxation's first steps, and DFT finished it."]}, "run_times": {"this_property": ["r²SCAN+rVV10 single point, 12 runs: from 2 s (2 atoms, 6×6×6 k-mesh) to 32 s (4 atoms, 512 k-points, spin-polarised, light settings) on 4 vCPUs (Intel Xeon), summing to 2.7 min.", "r²SCAN+rVV10 single point (60 atoms, 4×4×4 k-mesh): 22 min on 16 vCPUs (Intel Xeon).", "r²SCAN+rVV10 relaxation, 3 runs (2 atoms, 4 steps): from 8 s (7×7×7 k-mesh) to 32 s (15×15×15 k-mesh) on 4 vCPUs (Intel Xeon), summing to 63 s.", "r²SCAN+rVV10 relaxation (60 atoms, 3×3×3 k-mesh, 4 steps): 27 min on 16 vCPUs (Intel Xeon).", "r²SCAN+rVV10 single point with band energies, 3 runs (2 atoms): from 3 s (7×7×7 k-mesh, bands at 9 k-points) to 14 s (7×7×7 k-mesh, bands at 83 k-points) on 4 vCPUs (Intel Xeon), summing to 24 s.", "r²SCAN+rVV10+SOC single point with band energies, 2 runs (2 atoms, 6×6×6 k-mesh): 7 s (bands at 8 k-points) and 12 s (with a search for the band edges) on 4 vCPUs (Intel Xeon).", "The learned potential PET-MAD, first guess at the structure, which DFT may not use (2 atoms): 11 s on 4 vCPUs (AMD EPYC).", "The learned potential PET-MAD, relaxations of the shaken end members, with the choice of their supercell (60 atoms): 30 s on 4 vCPUs (Intel Xeon).", "icet and the learned potential PET-MAD, search for a special quasirandom structure, and its relaxation to start DFT from (60 atoms): 35 s on 4 vCPUs (AMD EPYC).", "r²SCAN+rVV10 relaxation, unconverged (60 atoms, 3×3×3 k-mesh, 6 steps): 52 min on 16 vCPUs (AMD EPYC).", "Together these used 27 vCPU-hours.", "Of these, the runs added for a random alloy's supercell used 27 vCPU-hours.", "Its runs, timed or not, include those on its pure end members."]}}